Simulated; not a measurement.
{"formula": "SrLaAgS3", "space_group": "C2/m", "property": "refractive index and optical absorption", "method": {"name": "r²SCAN+rVV10 by independent particles, moved to HSE06's gap, without excitons, local fields, phonons or spin–orbit coupling", "program": "dft", "known_error": "In our tests on 54 crystals with direct gaps over 1.2 eV, it missed the refractive index measured below the gap by 3% on average, while Abbe numbers were about a quarter too high, and absorption near the edge was often only half the measured."}, "notes": ["r²SCAN+rVV10 misplaces the f levels of La, so the transitions from or to them are unreliable.", "The onsets share the error of HSE06's gap. In our tests on 80 compounds of Cu or Ag, HSE06 missed the measured gap by 0.35 eV on average, and was usually too narrow.", "Coordinates of k are in the reciprocal axes of the conventional cell.", "The remaining notes are on the crystal's structure and ground state.", "r²SCAN+rVV10 puts Cu's and Ag's filled d levels too high, so such a compound's gap is typically 0.6 to 1.1 eV too narrow, and can close."], "caution": "Some of these results are doubtful; see the notes after them.", "values": {"refractive_index_at_long_wavelengths": 2.43, "electronic_permittivity": 5.9, "refractive_index_at_589_nm": 2.62, "refractive_index_at_589_nm_by_polarisation": {"nearly perpendicular to the bc plane": 2.57, "at 4° from c": 2.63, "along b": 2.67}, "birefringence_at_long_wavelengths": 0.032, "birefringence_at_589_nm": 0.105, "abbe_number": null, "onset_of_direct_absorption_at_1_per_μm_eV": 2.39, "onset_above_band_gap_eV": 0.53, "onset_of_direct_absorption_at_10_per_μm_eV": 3.4, "direct_absorption_at_589_nm_per_μm": 0.13, "efficiency_of_an_ideal_solar_cell_0.5_μm_thick_by_direct_absorption_percent": 12.5}, "structure": {"cell": {"a": 17.888, "b": 4.085, "c": 8.396, "beta": 104.45}, "sites": [["Ag", "4i", 0.0204, 0, 0.7096], ["Sr", "4i", 0.3707, 0, 0.9302], ["La", "4i", 0.3358, 0, 0.407], ["S", "2a", 0, 0, 0], ["S", "2d", 0, 0.5, 0.5], ["S", "4i", 0.1703, 0, 0.3518], ["S", "4i", 0.177, 0, 0.8358]], "relaxed_in": "r²SCAN+rVV10", "starting_structure": "a calculated one, made by putting other elements into a structure from the Materials Project or the Crystallography Open Database and relaxing it with the learned potential PET-OMat"}, "ground_state": {"method": "r²SCAN+rVV10", "program": "dft", "energy_above_hull_meV_per_atom": 49, "magnetic_order": "none"}, "notes_on_the_results": {"notes": ["Every transition is moved up by 0.58 eV, which makes the least direct gap 1.87 eV, as in HSE06. That is also its band gap, to within 0.02 eV.", "The transition across r²SCAN+rVV10's least direct gap, at the zone-boundary point k = (1, 0, 0), is forbidden or nearly so: its Kane energy 2|p|²/m is under 0.01 eV. The first transition at that point whose mean Kane energy is 1 eV or more lies 1.10 eV higher.", "Direct absorption that is under 1 per μm, but can still matter in a thick piece, begins at the least direct gap of 1.87 eV.", "Some polarisation reaches 1 per μm at 2.16 eV, and at 2.94 eV all of them do, a spread of 0.78 eV. The first polarisation lies along b and the last at 28° from a, 90° apart.", "Up to 9 eV, the mean ε₂, smoothed by 0.1 eV, has peaks of 6.7 at 4.2 eV and 8.2 at 7.5 eV.", "Light of 589 nm lies above the direct gap, so the index there is the real part of a complex one, which we haven't tested and which can change fast with the wavelength. The mean index rises by 0.1695 from 656 to 486 nm, for an Abbe number of 9.6, which doesn't count, since the crystal absorbs at or near those wavelengths.", "Sunlight (AM1.5G) offers 18.1 mA/cm² above the band gap of 1.86 eV, of which a film 500 nm thick on a mirror, with no reflection at its front, absorbs 8.8. With only the radiative loss of a perfect absorber with that gap, a film's efficiency would be 12.5%."]}, "run_times": {"this_property": ["HSE06 single point with band energies (12 atoms, 80 k-points, bands at 4 k-points): 35 s on 16 vCPUs (AMD EPYC).", "r²SCAN+rVV10 single point with independent-particle optics (12 atoms, 60 k-points, 30-point k-mesh for the optics, 147 bands, k·p interpolation between the k-points): 99 s on 4 vCPUs (AMD EPYC).", "r²SCAN+rVV10 single point with independent-particle optics (12 atoms, 60 k-points, 1 k-point for the optics, 53 empty bands): 40 s on 4 vCPUs (AMD EPYC).", "Together these used 19 vCPU-minutes."]}}